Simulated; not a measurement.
{"formula": "Nb2Fe3Ga", "space_group": "P6_3/mmc", "property": "magnetic moments under pressure", "method": {"name": "r²SCAN, from cells of slightly less and more volume with the shape and atoms relaxed, at 0 K", "program": "dft", "known_error": "In our tests of r²SCAN on three strongly magnetic metals, the net moment's fall with pressure was within 12% of the measured one in two of them, but three times too small in YFe₂, and in 29 crystals whose d ln m/d ln V was 1 or more, another meta-GGA found no magnetic order in half, and typically differed by a factor of two in the rest."}, "notes": ["The remaining notes are on the crystal's structure and ground state.", "r²SCAN puts the magnetic metals Cr, Fe and Co too low in energy beside many of their compounds, so one that has been made can seem unstable, most of all where that element is among its competing phases.", "r²SCAN can give a metal moments that are too large, or that the real one lacks, and can choose the wrong order."], "values": {"log_moment_slope_with_log_volume": 1.75, "hydrostatic_bulk_modulus_GPa": 163}, "structure": {"cell": {"a": 4.866, "c": 8.13}, "sites": [["Nb", "4f", "1/3", "2/3", 0.0634], ["Fe", "6h", 0.8286, 0.6572, 0.25], ["Ga", "2a", 0, 0, 0]], "relaxed_in": "r²SCAN", "starting_structure": "a calculated one, made by putting other elements into a structure from the Materials Project or the Crystallography Open Database and relaxing it with the learned potential PET-OMat"}, "ground_state": {"method": "r²SCAN", "program": "dft", "energy_above_hull_meV_per_atom": 7, "magnetic_order": "antiferromagnetic"}, "notes_on_the_results": {"notes": ["With 2% less and more volume (steps of 0.02 in ln V), and the shape and atoms relaxed, in the same magnetic order, the pressure changes by +3.41 and −3.12 GPa, which is a bulk modulus of 163 GPa. Each 1% of volume changes a by 0.32% and c by 0.37%.", "The integral of the spin density's size, which is 1.44 μB per atom, changes by −3.60% when squeezed and by +3.41% when stretched, so d ln m/d ln V is 1.75."]}, "run_times": {"this_property": ["r²SCAN relaxation in a fixed cell, 5 runs (12 atoms, 600 k-points, spin-polarised): from 24 s (1 step) to 50 s (3 steps) on 16 vCPUs (AMD EPYC), summing to 3.2 min."]}}